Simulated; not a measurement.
{"formula": "Rh2GaAl", "space_group": "P4/mmm", "property": "plasma frequency and Fermi velocity", "method": {"name": "r²SCAN", "program": "The DFT code and BoltzTraP2 26.3.1", "known_error": "In our tests on 28 metals, its plasma frequencies missed the measured ones by 13% in the median and were mostly too high, most of all in the magnets Fe and FeSn, at 1.7 and 2.6 times the measured."}, "notes": ["BoltzTraP2 interpolated the bands from 855 irreducible k-points. The sums over the Fermi surface are at 300 K, without spin–orbit coupling. The plasma frequency is Drude's, unscreened. All electrons are taken to have one mean free path λ, which isn't calculated. Correlations that make electrons heavier are left out."], "values": {"plasma_frequency_eV": 4.92, "rms_fermi_velocity_1e5_m_per_s": 6.93, "resistivity_times_mean_free_path_1e-16_ohm_m2": 16.1}, "structure": {"cell": {"a": 4.225, "c": 2.992}, "sites": [["Rh", "2e", 0, 0.5, 0.5], ["Ga", "1a", 0, 0, 0], ["Al", "1c", 0.5, 0.5, 0]], "relaxed_in": "r²SCAN", "starting_structure": "a calculated one from the Alexandria database"}, "ground_state": {"method": "r²SCAN", "program": "dft", "energy_above_hull_meV_per_atom": 2, "magnetic_order": "none"}, "notes_on_the_results": {"notes": ["On their own k-mesh, these sums have 0.26 states per eV and atom at the Fermi level.", "The resistivity times λ is 16.2 × 10⁻¹⁶ Ω m² in the ab plane and 16.0 along c, with a harmonic mean of 16.1."]}, "run_times": {"this_property": ["r²SCAN single point with band energies, 5 runs (4 atoms, 784 k-points): from 9 s (bands at 140 k-points) to 21 s (bands at 855 k-points) on 4 vCPUs (Intel Xeon), summing to 68 s.", "BoltzTraP2, band interpolation and Boltzmann transport, 3 runs (4 atoms, 3 bands): from 9 s (336 irreducible k-points) to 13 s (855 irreducible k-points) on 4 vCPUs (AMD EPYC), summing to 32 s.", "Together these used 6.7 vCPU-minutes."]}}